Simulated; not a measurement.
{"formula": "Ca2MnPd3Ge4", "space_group": "P-4m2", "property": "magnetic ground state among collinear orders", "method": {"name": "r²SCAN", "program": "dft", "known_error": "On metals of V to Ni other than oxides and halides in our tests, it told rightly whether a magnet has a net moment or is an antiferromagnet in 82 of 96, made strong magnets' net moments 14% too large on average, and gave moments to 13 of 22 that have no magnetic order. Its competing phases and elements may have used any of our builds. Put on one zero, their energies agreed within 0.13 meV per atom in nine of ten, but about one magnetic run in fifty ended in another state."}, "notes": ["The moments are spins alone, and a site's is that within a sphere whose radius is about 0.4 of its atom's shortest bond.", "A label such as Ge3 counts that element's sites, in the structure's order.", "The polarisation is averaged over about 0.1 eV.", "Moments that are too large can reverse the polarisation's sign, as they do in iron.", "In our tests r²SCAN made most magnetic metals' net moments too large, a few by over half. A weak moment can be several times too large, and even a large one may not be real."], "caution": "Some of these results are doubtful; see the notes after them.", "values": {"magnetic_order": "ferromagnetic", "kind_of_order_is_decided_in_this_method": false, "net_moment_μB_per_formula_unit": 3.38, "magnetisation_T": 0.21, "site_moments_μB": {"Mn": 3.71, "Ge3": -0.11}, "spin_polarisation_at_fermi_level_percent": 8, "list_of_orders": [{"order": "spins opposed in none of the Mn–Mn pairs at 4.21 Å and all at 10.61 Å", "energy_meV_per_magnetic_atom": -8.5}, {"order": "parallel spins", "energy_meV_per_magnetic_atom": 0}, {"order": "spins opposed in none of the Mn–Mn pairs at 4.21 Å and half at 10.61 Å", "energy_meV_per_magnetic_atom": 3.4}, {"order": "spins opposed in half of the Mn–Mn pairs at 4.21 Å and all at 10.61 Å", "energy_meV_per_magnetic_atom": 5.4}, {"order": "spins opposed in all of the Mn–Mn pairs at 4.21 Å and none at 10.61 Å", "energy_meV_per_magnetic_atom": 122}]}, "structure": {"cell": {"a": 4.214, "c": 10.614}, "sites": [["Ca", "2g", 0, 0.5, 0.2509], ["Mn", "1a", 0, 0, 0], ["Pd", "1b", 0.5, 0.5, 0], ["Pd", "2g", 0, 0.5, 0.6309], ["Ge", "1c", 0.5, 0.5, 0.5], ["Ge", "1d", 0, 0, 0.5], ["Ge", "2g", 0, 0.5, 0.8661]], "relaxed_in": "r²SCAN", "starting_structure": "a calculated one from the Alexandria database"}, "ground_state": {"method": "r²SCAN", "program": "dft", "energy_above_hull_meV_per_atom": 53}, "notes_on_the_results": {"notes": ["By their coarse meshes of k-points, the list's energies can be several meV off.", "The magnetic order is undecided, since the lowest states are too close to rank with confidence. One of them has opposed spins and no net moment, and the values are for another.", "This is the lowest state found from seven collinear starts. The list's distances and energies, per Mn, are from rougher runs with fewer k-points, on the structure relaxed from parallel spins. With the two compared states relaxed and with the full k-points, the best other state lies 2.7 meV per Mn higher. The list leaves out further states, from +14.8 up."]}}